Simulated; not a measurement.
{"material": "amorphous In₂O₃", "defect": "Cl in place of O", "method": "These results are calculated by density functional theory, in the hybrid HSE06 unless a key names another functional. The film is modelled by 6 periodic cells, with no surface, which were chosen from 8 for a low energy and a wide gap. First the learned potential PET-MAD-S 1.6 quenched them from the melt at about 60 K/ps, with springs to keep hot anions from pairing. r²SCAN then aged each by keeping whichever of over 100 local disturbances lowered it, and r²SCAN+rVV10 relaxed it to zero stress. Plain r²SCAN then relaxed its atoms once more. Each site is a random O atom of a cell. The film only relaxes about the defect, and isn't melted or annealed with it, so an impurity that was there during growth may be bonded otherwise. Our plane-wave PAW DFT code relaxed each charge at fixed volume and spin, first in r²SCAN (500 eV) from distorted starts and from the neighbouring charges' structures, and then in HSE06 (450 eV) from the best of those, at the k-point (¼, ¼, ¼), with Γ too for the band edges. Spin–orbit coupling and zero-point motion are left out. Charged cells have Kumagai and Oba's correction, and vertical levels that of Gake et al., both in our own code, with the film's dielectric constants from perturbation theory in r²SCAN, at Γ in one to three of its cells.", "known_error": "In our tests, mostly on vacancies, H and main-group guests in oxides and nitrides, a site's thermodynamic level in HSE06 moved by 0.05 eV in VASP at the same structures (root mean square), by 0.2 in a cell four times as large, and by 0.2 with 60% more starts, which moved a mean of six sites by 0.1. Most hardly moved, and a few by 1 eV or more. Those starts moved HSE06's vertical levels by 0.4 eV, and formation energies in both HSE06 and r²SCAN by 0.2, apart from two sites in Si₃N₄. Where we compared them, HSE06's gaps of such cells lay from about 1.5 eV under measured ones (SiO₂ and AlN) to about 1 over (Nb₂O₅), so whether a level near an edge is in a real film's gap isn't settled.", "check_against_measurements": "In HSE06, eleven vertical levels in amorphous oxides were 0.9 eV from measured absorption, photoemission and detrapping energies (root mean square), which misses our bar of 0.6, though an absorption also has the attraction that these leave out. The error in a change was 1.2 eV, against 2.1 for predicting none. HSE06's thermodynamic levels in two silicate glasses failed against redox potentials in melts: under 80% of pairs were in order, and changes were worse than predicting none. A melt compensates each charge and these cells don't, and the errors follow the defect's charge, by about 1 eV for each unit.", "definitions": "A level is the Fermi level at which two relaxed charges are equal in energy, whatever barrier lies between them. A vertical level keeps the atoms of its first charge, and has no attraction between electron and hole. Each method's edges are its own highest filled and lowest empty levels of the same cell with nothing added. They can be tail states, and they and the film's own traps can lie on the miscoordinated atoms that a fast quench leaves. U is the level at which a charge gains an electron less that at which it loses one. It is given only at sites where every carrier is on or beside the defect, so its mean needn't be the difference of the mean levels. A carrier counts as spread if under about half of it lies in a sphere of 15 atoms' volume. So small a cell can't hold a shallow, hydrogen-like state. A state with no unpaired electron is spin-restricted. Each method has its own state of each charge, which is the lowest that it found, except that one with a spread carrier has to be 0.7 eV lower to count, and one with a carrier trapped elsewhere 0.5 eV. Charges that weren't tried can be lower, as the film itself can trap further carriers. A bond is any contact within 0.45 Å of the covalent radii's sum that no third atom bridges at over 80°. Formation energies have the Fermi level at the method's own valence edge, and exchange atoms with Cl₂ molecules and O₂ molecules. They leave out what the glass itself gained, where undoing the defect shows a gain. An atom's spin or share is that in its Voronoi cell.", "charges_tried": ["+1", "0", "−1"], "site": "6 of 6", "place_angstrom": [8.54, 7.45, 2.99], "bonds_of_the_O_that_was_there_in_r2scan": "In at 2.03, In at 2.08, In at 2.10 Å", "the_host_cells_atoms_by_number_of_bonds_in_r2scan": {"In": {"4": 2, "5": 14, "6": 26}, "O": {"3": 18, "4": 45}}, "structure_before_relaxing_made_from_the_r2scan_host": {"lattice_angstrom": [[11.259, -0.035, -0.654], [-0.027, 11.028, 0.091], [-0.638, 0.089, 11.024]], "positions_angstrom": {"In1": [0.72, 10.88, 9.2], "In2": [7.15, 8.45, 10.65], "In3": [4.49, 6.58, 10.65], "In4": [0.12, 1.04, 3.7], "In5": [6.17, 4.48, 4.5], "In6": [6.63, -0.08, 4.91], "In7": [7.61, 6.42, 7.94], "In8": [10.41, 7.83, 2.29], "In9": [1.18, 4.99, 9.66], "In10": [8.27, 10.17, 2.39], "In11": [10.81, 8.02, 9.07], "In12": [3.63, 9.6, 10.62], "In13": [7.71, 7.74, 4.87], "In14": [8.23, 2.53, 2.06], "In15": [1.79, 7.67, 4.61], "In16": [1.99, 6.27, 1.59], "In17": [2.97, 4.67, 5.1], "In18": [6.49, 0.82, 10.46], "In19": [0.87, 2.53, 6.79], "In20": [9.32, 2.75, 8.66], "In21": [5.06, 8.12, 2.64], "In22": [4.71, 7.29, 5.83], "In23": [-0.7, 5.95, 6.53], "In24": [1.87, 10.05, 2.02], "In25": [1.62, 2.41, 0.79], "In26": [3.01, 10.61, 6.04], "In27": [4.08, 4.63, 8.11], "In28": [4.63, 3.55, 1.15], "In29": [5.5, 9.62, 8.06], "In30": [9.04, 2.07, 5.19], "In31": [2.17, 7.76, 7.84], "In32": [10.31, 10.77, -0.1], "In33": [6.56, 4.09, 10.12], "In34": [7.63, 5.96, 1.83], "In35": [10.71, 9.65, 5.24], "In36": [3.25, 1.99, 3.69], "In37": [8.71, 10.1, 7.73], "In38": [10.16, 5.12, -0.29], "In39": [6.27, 1.98, 7.12], "In40": [0.11, 4.35, 3.65], "In41": [3.28, 1.84, 8.97], "In42": [5.28, 0.47, 1.94], "O43": [10.8, 5.76, 1.65], "O44": [1.98, 3.65, 8.28], "O45": [2.46, 2.71, 5.44], "O46": [6.4, 7.57, 1.16], "O47": [0.03, 9.66, 11.04], "O48": [4.36, 3.42, 9.99], "O49": [8.71, 8.06, 8.79], "O50": [2.01, 0.73, 7.52], "O51": [0.33, 6.61, 8.25], "O52": [1.97, 5.71, 3.6], "O53": [1.72, 1.25, 10.27], "O54": [8.78, 3.69, 0.42], "O55": [10.75, 9.52, 7.48], "O56": [9.86, 0.67, 8.89], "O57": [3.73, 7.26, 1.06], "O58": [8.85, 0.79, 0.81], "O59": [7.88, 0.71, 6.55], "O60": [6.47, 7.98, 6.83], "O61": [3.58, 1.78, 1.6], "O62": [7.17, 2.28, 9.05], "O63": [5.83, 5.66, 8.89], "O64": [2.01, 9.12, 9.42], "O65": [6.0, 6.63, 4.13], "O66": [10.35, 10.03, 3.13], "O67": [0.6, 0.63, 1.64], "O68": [1.29, 2.82, 2.88], "O69": [7.2, 10.22, 9.25], "O70": [0.07, 6.41, 10.91], "O71": [4.99, 0.82, 3.92], "O72": [7.96, 0.91, 3.56], "O73": [4.39, 3.87, 3.46], "O74": [1.46, 9.16, 6.14], "O75": [-1.11, 3.02, 7.43], "O76": [10.92, 0.86, 5.14], "O77": [4.58, 0.19, 9.49], "O78": [11.7, 4.45, 5.03], "O79": [3.84, 8.84, 7.1], "O80": [8.66, 9.43, 5.66], "O81": [3.89, 9.91, 1.58], "O82": [-0.4, 3.61, 10.58], "O83": [6.63, 9.36, 3.66], "O84": [3.76, 8.4, 4.26], "O85": [5.19, 0.07, 6.49], "O86": [10.0, 2.68, 3.29], "O87": [10.95, 7.44, 4.43], "O88": [6.58, 10.27, 0.96], "O89": [7.65, 4.31, 3.07], "O90": [8.5, 6.41, -0.04], "O91": [9.36, 9.09, 0.81], "O92": [2.63, 6.5, 6.2], "O93": [7.21, 3.11, 5.65], "O94": [1.22, 8.18, 2.58], "O95": [2.67, 4.4, 0.62], "O96": [8.54, 6.17, 6.06], "O97": [4.43, 2.69, 7.41], "O98": [2.13, 0.1, 3.97], "O99": [5.13, 8.39, 9.74], "O100": [6.36, 2.08, 1.05], "O101": [3.0, 6.17, 9.16], "O102": [8.54, 4.75, 8.85], "O103": [4.83, 5.14, 6.11], "O104": [6.05, 4.98, 0.72], "Cl105": [8.54, 7.45, 2.99]}}, "gap_in_hse06_ev": 1.91, "gap_in_r2scan_ev": 0.88, "levels": [{"charges": "+1/0", "above_valence_edge_in_hse06_ev": null, "below_conduction_edge_in_hse06_ev": null, "notes_on_hse06": ["Here there is no value, as a carrier is spread over the cell at charge 0."]}, {"charges": "0/−1", "above_valence_edge_in_hse06_ev": null, "below_conduction_edge_in_hse06_ev": null, "notes_on_hse06": ["Here there is no value, as a carrier is spread over the cell at charge 0 and −1."]}], "states_in_hse06": [{"charge": "+1", "unpaired_electrons": 0, "lowest_of_the_charges_tried_at_fermi_levels": "throughout the gap", "formation_energy_in_hse06_ev": -0.14, "formation_energy_in_r2scan_ev": 0.67, "correction_included_in_hse06_ev": 0.21, "bonds_of_the_added_Cl": "In at 2.43, In at 2.51, In at 2.54 Å", "other_minima": [{"uncorrected_energy_over_this_in_hse06_ev": 0.06, "unpaired_electrons": 0}], "unpaired_electrons_tried_in_either_method": [0], "starts": {"HSE06": 2, "r²SCAN": 7}, "largest_force_ev_per_angstrom": 0.009, "relaxed_positions_of_atoms_that_moved_over_0.15_angstrom": {"In2": [7.07, 8.5, 10.83], "In3": [4.43, 6.51, 10.5], "In7": [7.66, 6.46, 8.18], "In8": [10.57, 7.92, 2.26], "In12": [3.5, 9.44, 10.68], "In13": [7.63, 7.78, 5.2], "In21": [5.19, 8.04, 2.73], "In24": [1.94, 10.17, 2.1], "In33": [6.5, 3.98, 10.01], "In34": [7.59, 5.62, 1.52], "O43": [10.9, 5.83, 1.53], "O46": [6.59, 7.45, 1.38], "O54": [8.63, 3.89, 0.53], "O60": [6.43, 7.95, 7.0], "O65": [6.03, 6.63, 4.34], "O77": [4.52, 0.06, 9.57], "O83": [6.82, 9.27, 3.73], "O87": [11.07, 7.57, 4.4], "O89": [7.24, 4.11, 2.9], "O90": [8.46, 6.46, -0.28], "O91": [9.35, 9.03, 0.95], "O96": [8.62, 6.27, 6.3], "O104": [5.92, 4.93, 0.54], "Cl105": [8.86, 6.47, 3.4]}}, {"charge": "0", "unpaired_electrons": 1, "carriers": "some spread over the cell", "bonds_of_the_added_Cl": "In at 2.43, In at 2.52, In at 2.54 Å", "atoms_with_most_spin": [{"atom": "In26", "spin": 0.03, "from_the_added_atom_angstrom": 7.1, "bonds": "O at 2.08, O at 2.19, O at 2.23, O at 2.27, O at 2.29 Å"}], "unpaired_electrons_tried_in_either_method": [1], "starts": {"HSE06": 4, "r²SCAN": 16}, "largest_force_ev_per_angstrom": 0.006, "relaxed_positions_of_atoms_that_moved_over_0.15_angstrom": {"In2": [7.07, 8.5, 10.82], "In3": [4.43, 6.51, 10.49], "In7": [7.66, 6.46, 8.17], "In8": [10.57, 7.92, 2.26], "In12": [3.5, 9.44, 10.68], "In13": [7.62, 7.77, 5.2], "In21": [5.18, 8.05, 2.72], "In33": [6.5, 3.98, 10.01], "In34": [7.58, 5.62, 1.52], "O43": [10.9, 5.83, 1.53], "O46": [6.6, 7.46, 1.38], "O54": [8.63, 3.89, 0.53], "O60": [6.43, 7.95, 7.0], "O65": [6.02, 6.63, 4.33], "O77": [4.52, 0.06, 9.57], "O83": [6.82, 9.27, 3.73], "O87": [11.07, 7.57, 4.4], "O89": [7.23, 4.11, 2.9], "O90": [8.46, 6.46, -0.28], "O96": [8.62, 6.27, 6.3], "O104": [5.91, 4.94, 0.54], "Cl105": [8.87, 6.45, 3.41]}}, {"charge": "−1", "unpaired_electrons": 0, "carriers": "some spread over the cell", "bonds_of_the_added_Cl": "In at 2.61, In at 2.68, In at 2.79, In at 2.85 Å", "other_minima": [{"uncorrected_energy_over_this_in_hse06_ev": 0.87, "unpaired_electrons": 2}], "unpaired_electrons_tried_in_either_method": [0, 2], "starts": {"HSE06": 3, "r²SCAN": 30}, "largest_force_ev_per_angstrom": 0.012, "relaxed_positions_of_atoms_that_moved_over_0.15_angstrom": {"In3": [4.47, 6.44, 10.31], "In5": [6.0, 4.41, 4.5], "In7": [7.66, 6.5, 8.27], "In12": [3.56, 9.4, 10.69], "In13": [7.7, 7.71, 5.23], "In14": [8.11, 2.4, 2.02], "In15": [1.84, 7.78, 4.5], "In16": [2.26, 6.36, 1.51], "In17": [2.7, 4.72, 4.99], "In21": [5.39, 7.95, 2.71], "In27": [4.0, 4.47, 7.98], "In28": [4.8, 3.61, 1.26], "In33": [6.51, 3.99, 9.99], "In34": [7.8, 5.56, 1.61], "In40": [-0.08, 4.45, 3.56], "O43": [10.28, 5.86, 1.63], "O46": [7.17, 7.51, 1.71], "O49": [8.84, 8.23, 8.9], "O52": [1.74, 5.79, 3.44], "O54": [8.65, 3.84, 0.54], "O57": [4.08, 7.31, 0.97], "O60": [6.41, 7.92, 6.98], "O63": [5.77, 5.51, 8.71], "O65": [6.12, 6.57, 4.35], "O73": [4.17, 3.98, 3.47], "O77": [4.5, 0.03, 9.54], "O83": [6.83, 9.23, 3.8], "O84": [3.89, 8.2, 4.14], "O87": [10.91, 7.54, 4.33], "O88": [6.58, 10.13, 1.06], "O89": [6.8, 3.93, 2.65], "O90": [8.38, 6.38, -0.49], "O92": [2.5, 6.57, 6.08], "O95": [2.8, 4.49, 0.58], "O96": [8.77, 6.47, 6.52], "O97": [4.44, 2.52, 7.46], "O99": [5.2, 8.32, 9.89], "O100": [6.31, 1.93, 0.89], "O101": [2.96, 6.13, 8.97], "O102": [8.5, 4.59, 8.88], "O103": [4.59, 5.07, 6.04], "O104": [6.04, 5.08, 0.51], "Cl105": [8.8, 5.37, 4.01]}}]}